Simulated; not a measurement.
{"material": "amorphous SiO₂/largely crystalline HfO₂ with an oxide layer of P, at 10.9×10¹⁴ cations/cm²", "family": "thinner and thicker dipole layers between amorphous silica and largely crystalline hafnia", "design": {"dopant": "P", "codopant": null, "share": 50, "cations": 12}, "added_cations_1e14_per_cm2": {"P": 10.88}, "method": "Learned potentials made this structure. NEP89 quenched the two films, and PET-MAD relaxed them, and then, with every mass set to 25 u, melted the middle of the stack at 5000 K, held it at 3200 K for 4.5 ps, cooled it to 1400 K in 9 ps and then to 100 K, and relaxed it. r²SCAN at 500 eV (PAW, Γ point, dipole correction) then relaxed it for up to 12 steps, towards 0.12 eV/Å. Atoms tagged 0 stayed where the potentials put them, and those tagged 2 moved as one body. The undoped stacks' and crystalline oxides' values were calculated beforehand in the DFT code, with the same PAW files. A threshold shift is the vacuum step of a blank, which is the same stack with a layer of HfO₂, less this stack's. In trials with P alone, at eight cations a cell, no chain of bonds joined the silica to the hafnia in 3 of 16 cells. The shift of such a cell is that of two separate faces with the oxide between them, and not of a bonded gate stack. The blank's layer has as many cations as this one. What HSE06 adds to the blank is taken from a blank with eight. No cell was tested for whether bonds still join the silica to the hafnia.", "check_against_measurements": "At this dose the method failed its check. With La, Al and Y, mean shifts from the blank were 0.37 V off, where predicting no shift gives 0.29, though the three came out in the measured order. From the stack with no layer, which wasn't the check's zero, they were 0.20 V off. The measured values were interpolated or scaled from other doses, and the other elements and quantities are unchecked at this one. No measured shift was compared for P.", "limits": "There is no silicon channel, gate metal or fixed charge, and the layer was put at the interface by hand. The potentials have no explicit long-range electrostatics. PET-MAD's energies favour large dipoles more than r²SCAN's do, so it probably exaggerates differences between layers. The slab's free faces can set its gap. The melt's height is fixed by an assumed volume for each oxide, which the added thickness mostly repeats.", "note": "This is one small glass. Its step scatters from glass to glass by 0.6 to 1.2 V, depending on the layer, so only the mean of many is a prediction. A state's shares are as the DFT code divides it among the atoms, and another division would give other shares.", "zero_of_the_shifts": "The blank only adds HfO₂ to HfO₂, which should shift nothing, yet its vacuum step lies 0.41 ± 0.05 V from that of the stack with no layer, for an unknown cause. So the zero of these shifts is unsure by about that much, and those from the blank were mostly more negative than the measured ones.", "threshold_shift_of_all_cells_V": {"mean": -1.039, "standard_error": 0.156, "cells": 119, "mean_from_the_stack_with_no_layer": -0.634}, "r2SCAN": {"vacuum_step_hafnia_less_silica_eV": -2.172, "slab_gap_eV": 3.392, "highest_filled_state_shares": {"O": 0.96, "Si": 0.04, "Hf": 0.0, "P": 0.0}, "lowest_empty_state_shares": {"O": 0.34, "Si": 0.0, "Hf": 0.63, "P": 0.03}, "threshold_shift_V": 0.379, "largest_force_left_eV_per_angstrom": 0.471, "dopants": {"P": {"effective_coordination_number": 3.88, "oxygen_bond_angstrom": 1.536, "share_of_its_oxygens_on_Si": 0.12, "share_of_its_oxygens_on_Hf": 0.69}}, "Si_O_Si_bridges": 46, "oxygens_on_one_Si": 5, "O_O_bonds": 0}, "structure_from_the_learned_potentials": {"cell_angstrom": [10.5, 10.5, 32.0], "elements": "O O O O O O Si Si Si O O O Si O Si Si Si Si O O O O O Si O O O Si O O Si O O O Si O O O Si O O Si O O O O O Si Si O Si O O O O O Si O O Si O Si O Si Si Si O O Si O O O O Hf Hf O Hf Hf O O Hf O O O Hf O O O O O O O Hf O Hf O O O O O Hf Hf O O O Hf Hf Hf O Hf O Hf O O O Hf O Hf O O O O O Hf O O O O O Hf O O Hf O Hf O O O Hf O O Hf Hf O O O O O O O P O O P O O O O O O P P O O P O O O P P P P O O O P O O P O O O O O O P", "tags": "110011000000110100011000011101011011011011000001000010111000010101010111122221121222212121222121212221222112111121121212212111122212111111112212111111111111111111111111111111111111111111", "positions_angstrom": [[0.836, 3.942, 10.556], [3.554, 5.157, 10.514], [2.245, 6.961, 5.858], [9.739, 0.756, 5.071], [0.904, 1.216, 11.099], [7.442, 10.114, 9.723], [4.377, 3.445, 6.639], [8.325, 4.834, 6.419], [2.793, 5.748, 6.786], [3.972, 4.904, 6.007], [1.731, 2.239, 8.709], [9.006, 8.667, 5.399], [5.228, 10.283, 12.051], [4.119, 9.162, 12.53], [6.05, 4.673, 8.647], [7.902, 0.112, 11.216], [5.438, 9.182, 6.475], [8.047, 7.608, 6.196], [8.058, 1.578, 6.842], [2.976, 2.641, 10.989], [3.434, 7.671, 10.51], [2.16, 9.079, 7.608], [0.265, 2.458, 6.648], [9.608, 6.411, 8.43], [4.755, 3.789, 8.199], [6.885, 3.862, 9.778], [4.767, 5.488, 16.98], [0.453, 10.172, 11.123], [3.973, 8.956, 5.8], [8.84, 4.039, 11.549], [6.451, 1.424, 6.72], [7.613, 1.719, 11.322], [7.235, 1.796, 16.334], [10.213, 9.863, 7.278], [10.115, 4.867, 11.052], [9.267, 2.549, 9.385], [1.187, 9.284, 5.201], [5.557, 6.115, 9.276], [5.336, 2.623, 13.483], [9.506, 5.06, 7.532], [9.643, 6.009, 9.999], [3.554, 3.996, 11.597], [5.422, 9.258, 8.118], [1.712, 4.614, 7.258], [3.032, 2.526, 6.525], [6.487, 8.022, 6.069], [5.645, 2.652, 6.007], [3.979, 6.415, 9.581], [9.346, 2.083, 5.982], [3.34, 6.514, 8.098], [2.411, 8.58, 6.072], [6.914, 4.845, 7.266], [6.8, 9.895, 12.222], [8.411, 7.38, 7.805], [0.509, 9.533, 9.675], [9.405, 10.127, 11.631], [1.491, 2.481, 10.278], [0.404, 7.352, 8.202], [8.251, 6.157, 5.482], [1.647, 2.975, 7.28], [6.047, 0.08, 5.916], [2.875, 8.271, 11.925], [5.942, 1.275, 8.252], [8.168, 3.0, 10.395], [10.173, 9.781, 5.657], [5.942, 10.414, 9.144], [8.738, 3.546, 5.498], [4.97, 0.06, 10.462], [0.667, 8.96, 8.222], [9.045, 3.428, 15.414], [1.564, 9.234, 11.915], [6.811, 2.947, 14.176], [2.0, 9.462, 23.298], [1.974, 4.381, 25.397], [8.971, 4.375, 25.403], [0.222, 0.24, 25.105], [0.228, 6.964, 26.498], [7.159, 0.05, 22.759], [5.435, 9.578, 23.284], [7.225, 5.49, 25.118], [0.331, 9.726, 19.632], [7.225, 0.241, 25.112], [5.477, 5.821, 26.929], [0.207, 2.961, 24.914], [3.724, 1.712, 26.498], [1.974, 6.787, 22.69], [1.972, 0.572, 26.915], [4.172, 2.908, 14.669], [5.471, 3.009, 26.882], [1.555, 4.484, 18.285], [1.982, 8.264, 26.861], [3.741, 8.214, 24.909], [0.218, 1.713, 26.497], [4.148, 3.648, 21.094], [3.732, 6.967, 26.497], [8.415, 1.689, 22.712], [8.978, 8.262, 26.875], [9.703, 6.983, 22.555], [1.978, 5.825, 26.921], [1.966, 3.011, 26.864], [5.478, 9.626, 25.393], [0.199, 8.719, 22.643], [8.974, 0.566, 26.923], [3.727, 0.241, 25.103], [5.482, 8.263, 26.873], [7.148, 3.308, 22.863], [0.381, 4.078, 16.494], [5.477, 4.376, 25.406], [0.902, 8.362, 20.838], [3.775, 2.393, 22.829], [2.225, 4.322, 23.239], [3.458, 5.524, 22.144], [5.469, 0.566, 26.921], [9.846, 3.201, 17.929], [10.454, 0.102, 21.461], [7.221, 1.713, 26.505], [5.839, 1.702, 22.881], [8.973, 9.626, 25.396], [8.878, 8.929, 19.744], [8.98, 5.819, 26.927], [3.732, 2.962, 24.916], [9.914, 2.582, 20.4], [3.729, 5.488, 25.113], [6.146, 1.372, 18.105], [6.856, 4.19, 16.406], [5.383, 5.385, 19.83], [2.95, 0.789, 14.986], [8.965, 3.01, 26.881], [7.22, 2.959, 24.92], [1.976, 9.63, 25.389], [1.824, 1.903, 22.709], [0.224, 5.487, 25.112], [3.77, 8.593, 22.741], [9.115, 4.232, 23.163], [10.429, 1.868, 22.243], [5.276, 4.199, 23.286], [3.885, 9.02, 20.712], [4.335, 1.725, 16.851], [0.273, 5.468, 22.738], [2.25, 0.036, 19.565], [0.222, 8.212, 24.912], [7.23, 6.966, 26.504], [5.397, 6.821, 18.48], [7.231, 8.211, 24.915], [2.543, 4.505, 12.812], [7.135, 10.115, 18.315], [0.674, 4.846, 20.762], [6.025, 5.919, 14.734], [4.178, 8.262, 17.502], [3.038, 8.723, 15.175], [3.653, 10.463, 20.196], [4.975, 3.687, 12.337], [10.007, 0.846, 18.612], [5.415, 3.894, 20.193], [6.723, 3.694, 20.935], [0.333, 5.704, 12.331], [4.708, 6.914, 22.451], [6.999, 10.125, 20.821], [1.979, 7.216, 16.966], [3.812, 0.868, 21.415], [9.384, 2.169, 19.008], [0.447, 7.126, 17.598], [10.273, 6.041, 16.799], [7.859, 2.124, 19.006], [7.432, 9.3, 19.589], [2.087, 2.849, 16.107], [2.39, 6.993, 12.959], [5.066, 1.114, 13.012], [2.063, 10.066, 15.308], [1.484, 5.323, 19.561], [1.596, 5.651, 13.237], [7.562, 3.062, 15.555], [0.666, 6.608, 19.041], [1.195, 5.348, 14.667], [0.755, 9.997, 14.712], [6.084, 5.604, 16.155], [6.864, 6.568, 17.146], [2.833, 5.811, 20.063], [3.406, 2.159, 15.772], [2.174, 9.81, 16.935], [10.473, 8.52, 17.697], [8.89, 9.597, 23.291], [5.329, 3.025, 18.97], [6.549, 8.038, 19.524], [4.708, 0.326, 19.141], [2.927, 8.418, 16.73]]}, "structure_after_r2SCAN": {"cell_angstrom": [10.5, 10.5, 32.0], "elements": "O O O O O O Si Si Si O O O Si O Si Si Si Si O O O O O Si O O O Si O O Si O O O Si O O O Si O O Si O O O O O Si Si O Si O O O O O Si O O Si O Si O Si Si Si O O Si O O O O Hf Hf O Hf Hf O O Hf O O O Hf O O O O O O O Hf O Hf O O O O O Hf Hf O O O Hf Hf Hf O Hf O Hf O O O Hf O Hf O O O O O Hf O O O O O Hf O O Hf O Hf O O O Hf O O Hf Hf O O O O O O O P O O P O O O O O O P P O O P O O O P P P P O O O P O O P O O O O O O P", "tags": "110011000000110100011000011101011011011011000001000010111000010101010111122221121222212121222121212221222112111121121212212111122212111111112212111111111111111111111111111111111111111111", "positions_angstrom": [[0.76, 4.177, 10.512], [3.241, 5.191, 10.365], [2.245, 6.961, 5.858], [9.739, 0.756, 5.071], [0.635, 1.206, 11.119], [7.402, 10.067, 9.719], [4.377, 3.445, 6.639], [8.325, 4.834, 6.419], [2.793, 5.748, 6.786], [3.972, 4.904, 6.007], [1.731, 2.239, 8.709], [9.006, 8.667, 5.399], [5.191, 10.392, 12.025], [4.112, 9.263, 12.512], [6.05, 4.673, 8.647], [7.899, 0.056, 11.198], [5.438, 9.182, 6.475], [8.047, 7.608, 6.196], [8.058, 1.578, 6.842], [2.514, 2.627, 10.986], [3.484, 7.71, 10.51], [2.16, 9.079, 7.608], [0.265, 2.458, 6.648], [9.608, 6.411, 8.43], [4.755, 3.789, 8.199], [7.083, 3.789, 9.616], [4.322, 5.86, 16.626], [0.382, 10.142, 11.129], [3.973, 8.956, 5.8], [8.835, 4.107, 11.541], [6.451, 1.424, 6.72], [7.783, 1.692, 11.197], [6.839, 2.341, 15.951], [10.213, 9.863, 7.278], [10.043, 5.055, 11.057], [9.661, 2.603, 9.568], [1.187, 9.284, 5.201], [5.514, 6.024, 9.402], [5.115, 2.84, 13.196], [9.506, 5.06, 7.532], [9.468, 6.132, 10.005], [3.16, 3.99, 11.4], [5.422, 9.258, 8.118], [1.712, 4.614, 7.258], [3.032, 2.526, 6.525], [6.487, 8.022, 6.069], [5.645, 2.652, 6.007], [3.923, 6.408, 9.588], [9.346, 2.083, 5.982], [3.34, 6.514, 8.098], [2.411, 8.58, 6.072], [6.914, 4.845, 7.266], [6.753, 10.0, 12.238], [8.411, 7.38, 7.805], [0.506, 9.501, 9.682], [9.335, 9.932, 11.618], [0.948, 2.524, 10.149], [0.404, 7.352, 8.202], [8.251, 6.157, 5.482], [1.647, 2.975, 7.28], [6.047, 0.08, 5.916], [2.902, 8.358, 11.889], [5.942, 1.275, 8.252], [8.331, 3.013, 10.38], [10.173, 9.781, 5.657], [5.918, 10.418, 9.134], [8.738, 3.546, 5.498], [4.948, 0.124, 10.434], [0.667, 8.96, 8.222], [8.734, 3.887, 15.061], [1.567, 9.289, 11.912], [6.568, 3.404, 13.764], [1.576, 9.811, 22.81], [1.564, 4.701, 24.892], [8.561, 4.695, 24.898], [-0.188, 0.56, 24.6], [-0.183, 7.285, 25.993], [6.697, 0.384, 22.272], [4.992, 9.908, 22.788], [6.815, 5.81, 24.613], [-0.094, 10.186, 19.178], [6.815, 0.561, 24.607], [5.066, 6.141, 26.424], [-0.204, 3.282, 24.409], [3.313, 2.032, 25.993], [1.742, 7.142, 22.167], [1.562, 0.892, 26.41], [3.968, 3.189, 14.375], [5.06, 3.329, 26.377], [1.307, 4.955, 17.789], [1.572, 8.585, 26.356], [3.331, 8.534, 24.404], [-0.192, 2.033, 25.992], [3.722, 3.985, 20.536], [3.322, 7.287, 25.992], [7.968, 2.009, 22.275], [8.568, 8.582, 26.37], [9.425, 7.329, 22.027], [1.568, 6.145, 26.416], [1.555, 3.332, 26.359], [5.067, 9.947, 24.888], [-0.236, 9.155, 22.14], [8.564, 0.887, 26.418], [3.316, 0.561, 24.598], [5.072, 8.583, 26.368], [6.734, 3.628, 22.358], [0.099, 4.492, 16.112], [5.066, 4.696, 24.9], [0.511, 8.811, 20.36], [3.307, 2.75, 22.329], [1.894, 4.671, 22.733], [3.213, 5.858, 21.652], [5.058, 0.886, 26.415], [9.484, 3.72, 17.594], [10.014, 0.552, 21.007], [6.811, 2.033, 26.0], [5.402, 2.061, 22.412], [8.563, 9.946, 24.89], [8.457, 9.333, 19.313], [8.57, 6.139, 26.422], [3.321, 3.282, 24.411], [9.452, 3.07, 20.027], [3.319, 5.809, 24.608], [5.77, 1.751, 17.644], [6.54, 4.773, 15.922], [5.084, 5.752, 19.431], [2.546, 1.169, 14.491], [8.554, 3.33, 26.375], [6.809, 3.28, 24.414], [1.565, 9.951, 24.884], [1.37, 2.267, 22.282], [-0.187, 5.808, 24.607], [3.321, 8.89, 22.22], [8.814, 4.519, 22.606], [9.962, 2.329, 21.849], [4.85, 4.577, 22.756], [3.472, 9.363, 20.195], [3.954, 1.868, 16.439], [-0.016, 5.823, 22.223], [1.861, 0.42, 19.064], [-0.189, 8.532, 24.407], [6.819, 7.287, 25.999], [4.83, 7.238, 18.118], [6.821, 8.531, 24.409], [2.334, 4.606, 12.734], [6.743, 10.487, 17.833], [0.588, 5.223, 20.291], [5.414, 6.409, 14.33], [3.696, 8.734, 17.067], [2.516, 9.141, 14.745], [3.242, 10.827, 19.731], [4.682, 3.743, 11.964], [9.658, 1.352, 18.214], [5.019, 4.242, 19.676], [6.29, 3.92, 20.438], [0.232, 5.969, 12.277], [4.408, 7.29, 21.918], [6.559, 10.519, 20.332], [1.525, 7.679, 16.562], [3.337, 1.181, 20.996], [8.991, 2.659, 18.605], [0.007, 7.542, 17.19], [9.856, 6.443, 16.401], [7.472, 2.529, 18.56], [7.006, 9.674, 19.114], [1.792, 3.161, 15.748], [2.398, 7.088, 12.909], [5.012, 1.264, 12.924], [1.582, 10.509, 14.827], [1.258, 5.802, 19.054], [1.516, 5.829, 13.139], [7.241, 3.583, 15.169], [0.287, 7.0, 18.623], [1.068, 5.609, 14.574], [0.262, 10.504, 14.257], [5.592, 6.099, 15.742], [6.288, 7.12, 16.717], [2.616, 6.372, 19.456], [3.074, 2.44, 15.377], [1.676, 10.29, 16.472], [10.009, 8.924, 17.298], [8.438, 9.929, 22.788], [4.933, 3.46, 18.396], [6.111, 8.421, 19.062], [4.341, 0.753, 18.762], [2.438, 8.901, 16.311]]}, "run_times": ["melt and quench of 2 cells with the learned potential PET-MAD, 64 runs (186 atoms): 3,452 to 8,199 s each on 4 vCPUs (AMD EPYC, Intel Xeon).", "r²SCAN relaxation, 126 runs (186 atoms): 158 to 898 s each on 16 vCPUs (AMD EPYC, Intel Xeon).", "HSE06 single point, 4 runs (186 atoms): 742 to 1,096 s each on 16 vCPUs (AMD EPYC)."]}